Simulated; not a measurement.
{"formula": "La4BiAs2Se", "space_group": "P2/m", "property": "orbital make-up of the electronic states", "method": {"name": "r²SCAN+rVV10, with Löwdin's projections of the states", "program": "our DFT code", "known_error": "In our tests on 61 crystals, our DFT code and VASP agreed within 0.05 eV on a centre and 1 point on a share nine times in ten, but another choice of orbitals often changes a share by 10 to 60% of itself, and typically moves a centre by 0.1 eV, or by 0.3 for an early metal's d and 0.7 for a metal's p."}, "notes": ["Our DFT code projects the states on free atoms' orbitals, made orthogonal by Löwdin's method, and our own script averages over energy, so counts and shares are approximate.", "A shell's centre is the mean energy of the middle 80% of its filled states, over all its element's atoms, and its marks are the means around their 10% and 90% points. Its count includes its share of the bonds, so a formally empty shell has one too.", "Energies are from the Fermi level, and states are counted down to −12 eV, or −17 for La 5d, Bi 6s, Bi 6p, As 4s, As 4p and Se 4p. A shell may have gaps between its marks, so its centre is a mean and needn't be a level. Weight in a distant band can pull a mark far out, and the centre too.", "Densities of states are of both spins, and are converged to about 5%, except beside narrow peaks and in dips. Those at the Fermi level are averaged over about 0.1 eV, so beside a steep edge they take in its tail.", "The rest of the states lies in shells that aren't named, such as most elements' outer s, or in no orbital, as between the atoms. Most metals' empty p shells aren't projected on, so their neighbours' counts and shares take in part of that weight.", "The d shell of La is wide enough to take in part of the neighbours' states, so its weight in the filled states and at the Fermi level can be too high.", "The f shell of La is empty in the free atom, so its count is mixed in from other states, and its weight in the filled states and at the Fermi level depends much on the projection.", "These states are calculated without spin–orbit coupling, which would split Bi 6p and Se 4p."], "structure": {"cell": {"a": 7.649, "b": 4.424, "c": 7.714, "beta": 109.28}, "sites": [["La", "2m", 0.2499, 0, 0.7366], ["La", "2n", 0.2605, 0.5, 0.2661], ["Bi", "1a", 0, 0, 0], ["As", "1f", 0, 0.5, 0.5], ["As", "1g", 0.5, 0, 0.5], ["Se", "1e", 0.5, 0.5, 0]], "relaxed_in": "r²SCAN+rVV10", "starting_structure": "a calculated one from the Alexandria database"}, "values": {"filled_shells": {"La 5d": {"electrons_per_atom": 2.0, "centre_eV": null, "lower_mark_eV": null, "upper_mark_eV": -0.9}, "La 4f": {"electrons_per_atom": 0.2, "centre_eV": -2.05, "lower_mark_eV": -4.7, "upper_mark_eV": -0.6}, "Bi 6s": {"electrons_per_atom": 1.5, "centre_eV": -10.65, "lower_mark_eV": -10.9, "upper_mark_eV": -10.3}, "Bi 6p": {"electrons_per_atom": 3.6, "centre_eV": -2.08, "lower_mark_eV": -3.3, "upper_mark_eV": -1.4}, "As 4s": {"electrons_per_atom": 1.5, "centre_eV": -10.44, "lower_mark_eV": -10.7, "upper_mark_eV": -10.3}, "As 4p": {"electrons_per_atom": 3.8, "centre_eV": -2.52, "lower_mark_eV": -3.3, "upper_mark_eV": -1.8}, "Se 4p": {"electrons_per_atom": 4.6, "centre_eV": -3.93, "lower_mark_eV": -4.4, "upper_mark_eV": -2.8}}, "states_at_the_fermi_level_per_eV_per_atom": 0.3, "mean_states_per_eV_per_atom_in_ranges_from_the_fermi_level": {"−1.5 to 0 eV": 0.19, "−0.3 to 0 eV": 0.24, "0 to 0.3 eV": 0.41, "0 to 1.5 eV": 0.75}, "shares_at_the_fermi_level_percent": {"La 5d": 75, "La 4f": 11, "As 4p": 5, "Bi 6p": 4, "Se 4p": 2, "the rest": 4}, "states_at_the_fermi_level_per_eV_per_atom_of_its_element": {"La 5d": 0.45, "La 4f": 0.066, "Bi 6s": 0.001, "Bi 6p": 0.1, "As 4s": 0.001, "As 4p": 0.057, "Se 4p": 0.043}}, "ground_state": {"method": "r²SCAN+rVV10", "program": "our DFT code", "energy_above_hull_meV_per_atom": 31, "magnetic_order": "none"}, "notes_on_the_results": {"notes": ["Part of La 5d lies far down, among the s bands, which pull its lower mark down to −8.2 eV, and can pull its centre too, which comes out at −2.85 eV, so neither is given as a value.", "Within 1.5 eV of the Fermi level the density of states, per eV and atom and averaged over about 0.1 eV, is highest (1.65) at the upper end of that range. Within 1.5 eV of the Fermi level it is lowest (0.037) at −0.80 eV."]}, "run_times": {"this_property": ["Our DFT code, r²SCAN+rVV10 single point with density of states (8 atoms, 200 k-points, 1,215-point k-mesh for the density of states): 40 s on 16 vCPUs (AMD EPYC)."]}}